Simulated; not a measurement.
{"step": "MoCp2Cl2* → Mo(cyclo[CCHCHCHCH])CpCl2* + H*", "covered_by": "Zn*, 25 in the cell, or 14.3 a nm²", "abbreviations": {"Cp": "cyclopentadienyl, C5H5"}, "face": "Mo(110)", "about": "Part of a network of reactions for the thermal atomic layer deposition of Mo on itself. The slab was cut from the crystal at rev-vdW-DF2's lattice (a = 3.149 Å), and is 6.7 Å thick, with its lowest 50% of atoms held. In rev-vdW-DF2's tests of this slab with Cl, CO and an adatom, a finer k-mesh than the energies' moved an energy of adsorption by up to 0.03 eV (1.5%), a wider cell (where the site was the same) by 0.02 eV (0.8%), and more held layers by 0.02 eV (0.9%), where the percentages are of those energies' mean size. ", "method": "Plane-wave PAW DFT in our DFT code. rev-vdW-DF2 made the structures and vibrations, from starts that learned potentials proposed, and r²SCAN+rVV10, optB88-vdW and RPBE are single points on those structures. optB88-vdW is close kin to rev-vdW-DF2, so their agreement shows little. RPBE has no dispersion, so it binds large fragments too weakly, to the slab and to each other. A star marks what is adsorbed. Energies are electronic, with no zero-point energy unless they say so. PET-MAD ran with D3 dispersion. The slab is Mo100, with its lowest 50 atoms held, in a cell of 1.75 nm² by 30 Å, with a dipole correction. Its k-mesh is 2×2 shifted for structures and 3×3 for energies, which are extrapolated from a Gaussian smearing of 0.2 eV. Each energy had a search for lower electronic states. rev-vdW-DF2's also tested for a magnet, and the other methods have spin only where it found one. In a bond or a structure the slab's atoms are marked (s) and the layer's (l), and z is from the slab's highest atom under the layer alone. Atoms count as bonded within 1.22 times the sum of their covalent radii plus 0.1 Å, and hollows of different stacking aren't told apart. Wavenumbers are with the slab held still, so by the reduced mass the stretch of a bond to one of its atoms is too low, by up to about half where that atom is much the lighter. The layer is held still too, so the stretch of a heavy atom's bond to one of its light atoms can be several times too low. The layer serves as the surface. Its atoms stay near their places in the lowest arrangement found in which all touch the slab, and none of the slab's moves by over about 1.8 Å. Each energy is taken against that layer alone. Whatever the equation names is added to the whole layer. Whether such a layer would form, or last at a process's temperature, isn't tested here. Each reactant and product is at its lowest found, in a cell of its own with the whole layer. But MoCp2Cl2* was sought by landing the free molecule, so a lower form may lie behind a barrier. A path may pass through such a form, and the values still count from the given one.", "the_layer_alone_in_rev-vdW-DF2": {"copies_by_their_bonds": {"Zn to 4 Mo": 25}, "contacts_of_bonding_length_between_copies": {"Zn–Zn": 50}}, "search": "The learned potential PET-MAD began 18 scans and 40 guesses with the bonds half made, and refined the lowest. DFT tried 3 of its lowest paths, and a lower one may exist. Moves between sites are taken to be faster than the step.", "known_errors": ["Against 15 barriers of small molecules on Ru, Rh, Ir and NiAl, derived from measurements (three are those of functionals that match molecular beams, one of them RPBE), the mean absolute error was 0.41 eV (46% of the mean size) in rev-vdW-DF2, 0.50 (55%) in r²SCAN+rVV10, 0.35 (39%) in optB88-vdW and 0.16 (18%) in RPBE. On average rev-vdW-DF2 put the 7 from the gas 0.56 eV (77%) too low, the 5 splittings on the surface 0.29 eV (31%) too low and the 3 recombinations 0.28 eV (22%) too high. In rev-vdW-DF2, 29 differences between them of over 0.2 eV (0.87 on average) were 58% off, and 86% had the right sign. So rev-vdW-DF2 missed our pass mark (0.2 eV and 25%, with differences under 50% off and 85% right in sign). RPBE met it. Trends between faces are barely tested. No measured case had a halogen, a precursor or a large ligand, or was on Mo or a silicide.", "In all 26 whole reactions that were checked against tabulated enthalpies (of metal halides, carbonyls and RuO₄), all four methods put the way from the gaseous precursor to the film too far uphill, by a mean 1.6 to 1.9 eV a molecule (47% to 57% of the mean size). Their spread doesn't show this error, and how it's shared among the steps is unknown.", "That check is of clean faces. Among spectators only two values were checked, water's binding among O on Ru and CO's barrier to burning among O on Rh (with 0.44 of a layer, against the measured 0.5), and the mean absolute error was 0.18 eV (20% of the mean size) in rev-vdW-DF2, 0.33 (37%) in r²SCAN+rVV10, 0.18 (21%) in optB88-vdW and 0.27 (30%) in RPBE. These are too few for a pass.", "A lower arrangement may exist. A fragment that is no step's reactant has seldom had such a start.", "Of 161 random states and tops on covered faces, a search twice as long from another seed found one lower by over 0.1 eV for 29 (18%), by 1.12 eV at most, and only a higher one for 25. It found one for 1 of the 2 that had none.", "In 14 random cases with no spin in the narrower cells, VASP's r²SCAN+rVV10 gave the saddles' heights over their two ends within 0.008 eV of this program's on average (1.0% of their mean size), and 0.04 eV at worst."], "outcome": "The top is a saddle that was converged on DFT's forces, with a negative curvature along its mode. DFT relaxations from its two sides gave the structures before and after it. Those could stop at 0.05 eV/Å, so either may be a shelf and no true minimum.", "top_above_the_reactants_eV": {"covered": {"rev-vdW-DF2": 1.18, "r²SCAN+rVV10": 1.08, "optB88-vdW": 1.2, "RPBE": 1.61, "range": "0.53 eV, 42% of their mean size (0.12 eV without RPBE)"}, "clean": {"rev-vdW-DF2": 0.02, "r²SCAN+rVV10": 0.02, "optB88-vdW": 0.03, "RPBE": 0.03}}, "top_above_the_free_molecule_eV": {"covered": {"rev-vdW-DF2": -0.04, "r²SCAN+rVV10": -0.43, "optB88-vdW": -0.16, "RPBE": 1.59, "range": "2.02 eV, 364% of their mean size (0.39 eV without RPBE)", "signs": "differ, but only by RPBE's"}, "clean": {"rev-vdW-DF2": -3.26, "r²SCAN+rVV10": -3.59, "optB88-vdW": -3.06, "RPBE": -0.89}}, "rise_of_the_top_from_the_clean_face_eV": {"rev-vdW-DF2": 3.22, "r²SCAN+rVV10": 3.16, "optB88-vdW": 2.9, "RPBE": 2.48, "range": "0.74 eV, 25% of their mean size (0.32 eV without RPBE)", "signs": "agree"}, "rates": {"about": "By transition-state theory, at kT/h over the highest in free energy of the top and the two sides, with no tunnelling, diffusion or count of equivalent paths. Where two fragments meet, a constant is per site, and is to be multiplied by both coverages. The adsorbate's atoms vibrate harmonically on a rigid slab, with imaginary modes and those under 50 cm⁻¹ raised to that, which understates the entropy of what is loosely bound. They leave out the layer's own vibrations and the entropy of its arrangements. The products apart have no energy here, so no rise to them is counted.", "°C": [200, 300, 400], "forward": {"rev-vdW-DF2_zero_point_change_to_the_top_eV": -0.21, "rev-vdW-DF2_prefactor_over_the_top_at_300_°C_per_s": "1.2e+12", "log10_rate_constant_per_s": {"rev-vdW-DF2": [1.7, 3.5, 4.9], "r²SCAN+rVV10": [2.7, 4.4, 5.6], "optB88-vdW": [1.4, 3.3, 4.7], "RPBE": [-2.9, -0.2, 1.7], "range": [5.6, 4.6, 3.9], "range_without_RPBE": [1.3, 1.1, 0.9]}}, "from_the_gas": {"about": "Of an ideal gas that is trapped at every collision, and then either leaves or takes this step, on 15 sites a nm².", "collisions_per_site_and_s_at_10_Pa": [4700.0, 4300.0, 3900.0], "log10_chance_per_collision": {"rev-vdW-DF2": [-3.0, -3.2, -3.4], "r²SCAN+rVV10": [0.0, -0.2, -0.6], "optB88-vdW": [-1.7, -2.2, -2.5], "RPBE": [-20.4, -17.6, -15.5], "range": [20.4, 17.4, 14.9], "range_without_RPBE": [3.0, 3.0, 2.8]}}}, "in_rev-vdW-DF2": {"apart": {"MoCp2Cl2*": "Cl to 1 Zn (×2)"}, "along_the_path": {"before": {"eV_against_the_top_on_the_structures_mesh": -0.12, "parting_C6–H7_Å": 1.17, "bonded": "C to 1 Zn; Cl to 1 Zn (×2)"}, "top": {"eV_against_the_top_on_the_structures_mesh": 0.0, "parting_C6–H7_Å": 1.5, "bonded": "C to 1 Zn; H to 1 Zn; Cl to 1 Zn (×2)"}, "after": {"eV_against_the_top_on_the_structures_mesh": -0.7, "parting_C6–H7_Å": 3.91, "bonded": "C to 1 Zn; H to 2 Zn; Cl to 1 Zn (×2)"}}, "at_the_top": {"bonds_to_the_slab_Å": {"C6–Zn(l)": [2.06], "H7–Zn(l)": [1.71], "Cl22–Zn(l)": [2.4], "Cl23–Zn(l)": [2.52]}, "own_bonds_Å": {"Mo1–C2": 2.31, "Mo1–C4": 2.36, "C2–C4": 1.41, "Mo1–C6": 2.58, "C4–C6": 1.46, "Mo1–C8": 2.32, "C6–C8": 1.47, "Mo1–C10": 2.28, "C2–C10": 1.43, "C8–C10": 1.42, "Mo1–C12": 2.41, "Mo1–C14": 2.38, "C12–C14": 1.41, "Mo1–C16": 2.26, "C14–C16": 1.43, "Mo1–C18": 2.22, "C16–C18": 1.44, "Mo1–C20": 2.3, "C12–C20": 1.42, "C18–C20": 1.44, "Mo1–Cl22": 2.53, "Mo1–Cl23": 2.52}, "bader_charge_e": -0.81, "bader_charges_e": {"Mo1": 1.38, "C2": -0.13, "C4": -0.12, "C6": -0.27, "C8": -0.14, "C10": -0.13, "C12": -0.08, "C14": -0.1, "C16": -0.14, "C18": -0.13, "C20": -0.14, "Cl22": -0.6, "Cl23": -0.59}, "work_function_eV": {"the_layer_alone": 4.58, "with_it": 3.48}, "wavenumbers_cm-1": "723i 31 39 50 63 72 84 114 146 160 178 190 193 229 233 249 313 316 331 349 373 411 520 579 583 585 699 769 775 803 806 813 820 823 830 849 877 890 908 921 982 985 999 1025 1041 1042 1060 1095 1103 1134 1155 1246 1256 1336 1349 1360 1381 1399 1412 1420 3076 3111 3127 3137 3142 3143 3153 3155 3165", "structure_Å": "Mo1 0.00 0.00 6.08; C2 -2.24 -0.45 6.38; H3 -2.55 -1.20 7.11; C4 -2.00 -0.66 5.01; H5 -2.08 -1.64 4.54; C6 -1.78 0.59 4.30; H7 -3.12 0.88 3.70; C8 -1.60 1.54 5.40; H9 -1.36 2.60 5.28; C10 -2.00 0.94 6.63; H11 -2.12 1.46 7.58; C12 2.09 0.38 7.22; H13 2.94 0.86 6.74; C14 1.83 -1.01 7.21; H15 2.45 -1.76 6.73; C16 0.58 -1.25 7.86; H17 0.15 -2.22 8.10; C18 0.09 0.03 8.29; H19 -0.79 0.20 8.90; C20 1.01 1.05 7.85; H21 0.95 2.12 8.04; Cl22 1.40 1.36 4.47; Cl23 0.68 -1.88 4.54; Zn(l) -1.16 0.77 2.34; Zn(l) -4.03 0.76 2.25; Zn(l) 1.64 0.73 2.17; Zn(l) -0.23 -1.89 2.18"}}, "notes": ["MoCp2Cl2* is bound differently on the clean face (Mo to 1 Mo; C to 2 Mo (×2); C to 1 Mo (×3); H to 1 Mo; Cl to 2 Mo; Cl to 1 Mo), so the two faces' values are of unlike states.", "MoCp2Cl2* is taken as it lands from the gas, with no full bond from its Mo to the slab. A form with one may be much lower, and may be the one in which it lands on another face.", "The two faces' tops are bound in unlike ways, so their difference includes a change of path."], "doubts": ["Some of these results are doubtful; see the notes after them."], "notes_on_the_results": {"doubts": ["In rev-vdW-DF2 1 of 5 starts of MoCp2Cl2* on the clean face didn't stay as they were. The lowest of those became Mo(cyclo[CCHCHCHCH])CpCl* + Cl* + H*, 3.15 eV below the given state, which may be short-lived.", "On PET-MAD 28 of 64 starts of MoCp2Cl2* on the clean face broke up, so it may split as it lands. Its state is only the lowest that stayed whole."]}, "run_times": ["a search for a fragment's layers with the learned potential PET-MAD (137 atoms): 2,254 s on 16 vCPUs (AMD EPYC).", "anneals by molecular dynamics, and relaxations with a learned potential, and not DFT (125 atoms): 164 s on one shared H100.", "relaxations with a learned potential, and not DFT (125 atoms): 1 s on one shared H100.", "rev-vdW-DF2 relaxation of a slab in our DFT code (125 atoms): 340 s on 16 vCPUs (Intel Xeon).", "rev-vdW-DF2 single point on a slab in our DFT code, with a search for lower electronic states, 2 runs (125 atoms): 141 to 815 s each on 16 vCPUs (AMD EPYC, Intel Xeon).", "a search for a fragment's poses with the learned potential PET-MAD (148 atoms): 927 s on 16 vCPUs (Intel Xeon).", "a search for a step's saddles with the learned potential PET-MAD (148 atoms): 1,162 s on 16 vCPUs (Intel Xeon).", "rev-vdW-DF2 search for a saddle and its ends in our DFT code, with the learned potential PET-MAD choosing the steps (148 atoms): 13,552 s on 16 vCPUs (Intel Xeon).", "a run of our DFT code that needed more memory, 2 runs (125 to 148 atoms): 448 to 459 s each on 16 vCPUs (Intel Xeon).", "rev-vdW-DF2 single point on a slab in our DFT code, with a search for lower electronic states, 2 runs (125 to 148 atoms): 392 to 629 s each on 32 vCPUs (AMD EPYC, Intel Xeon).", "r²SCAN+rVV10 single point on a slab in our DFT code, with a search for lower electronic states, 2 runs (125 to 148 atoms): 1,313 to 1,490 s each on 16 vCPUs (AMD EPYC, Intel Xeon).", "optB88-vdW single point on a slab in our DFT code, with a search for lower electronic states, 2 runs (125 to 148 atoms): 224 to 307 s each on 16 vCPUs (AMD EPYC, Intel Xeon).", "RPBE single point on a slab in our DFT code, with a search for lower electronic states, 2 runs (125 to 148 atoms): 145 to 314 s each on 16 vCPUs (AMD EPYC, Intel Xeon).", "rev-vdW-DF2 force constants of an adsorbate by finite differences in our DFT code, 4 runs (148 atoms): 2,829 to 3,722 s each on 16 vCPUs (Intel Xeon)."]}